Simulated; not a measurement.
{"formula": "Ag2Cd3P10", "space_group": "R3m", "property": "point defect", "of": {"defect": "S on P's site", "site": ["P", "9b", 0.1773, 0.8227, 0.2408]}, "method": {"name": "HSE06 supercell at one k-point, with the atoms held where r²SCAN left them after a search in PBEsol, and corrected for its size", "program": "VASP 6.6.1, with our DFT code for the band gap and the permittivities, and pydefect 0.10.1 for the correction"}, "notes": ["Only the nearest neighbours are listed, so longer bonds may be left out.", "The remaining notes are on the crystal's structure and ground state.", "The gap in r²SCAN is typically 20 to 30% too narrow, by our tests."], "values": {"host_band_gap_eV": 1.53, "stable_charges": [1, -1], "further_charges_may_be_stable": true, "transition_levels": [{"charges": "+1/-1", "above_valence_band_eV": 1.3, "below_conduction_band_eV": 0.22}]}, "structure": {"cell": {"a": 7.642, "c": 18.471}, "sites": [["Ag", "3a", 0, 0, 0], ["Ag", "3a", 0, 0, 0.4004], ["Cd", "9b", 0.1288, 0.8712, 0.8713], ["P", "3a", 0, 0, 0.5343], ["P", "9b", 0.1598, 0.8402, 0.7293], ["P", "9b", 0.1773, 0.8227, 0.2408], ["P", "9b", 0.1782, 0.8218, 0.3592]], "relaxed_in": "r²SCAN", "starting_structure": "a guess, made by putting other elements into another crystal's structure, and relaxing or resizing it with learned potentials"}, "ground_state": {"method": "r²SCAN", "program": "our DFT code", "energy_above_hull_meV_per_atom": 0, "magnetic_order": "none"}, "notes_on_the_results": {"notes": ["Charges from +1 to −1 were calculated, in a supercell of 60 atoms whose images lie 10.8 Å apart. There, at one mean-value k-point, away from Γ, VASP relaxed 14 defect structures with PBEsol, and then, with r²SCAN, the best at each charge that the defect held. A relaxation stops, often at its first step in the second functional, once it is predicted to gain under 4 meV more in the first or 8 meV in the second, and that gain is counted. One that runs out of steps may have up to 50 meV left. The size correction (after Kumagai and Oba) uses a static permittivity of 12.7 to 12.9 by axis. Of three sites it is on the one that is lowest at a charge of +1, by 0.75 and 0.81 eV in PBEsol. Its other charges were started only there, and on another site its levels may differ. Of the four sites that P has, only three were calculated.", "VASP then ran HSE06 on three of the defect's structures and on the perfect cell, with the atoms held. Those are the states that were stable in r²SCAN or might become so, and the hybrid hasn't tested any other charge. The valence-band top is the perfect cell's highest level, moved by r²SCAN's step from its k-point to the true top, and the gap of 1.5 eV is HSE06's by our DFT code.", "As the Fermi level rises through the gap, the defect's charge goes from +1 to −1. (+1/−1) lies 1.30 eV above the valence-band top and 0.22 eV below the conduction-band bottom. It takes more than one electron at once, but there the charge 0 lies 0.06 eV higher, so near that a negative U isn't shown.", "Counting from the valence-band top, the study from r²SCAN's energies, in the same gap, has (+1/0) at 1.21 eV; (0/−1) at 1.23 eV.", "At a charge of +1, it has 2 P at 2.18 Å and 2 Cd at 2.83 Å, where P had 2 P at 2.19 Å and 2 Cd at 2.63 Å. At a charge of −1, it has 1 P at 2.09 Å and 2 Cd at 2.66 Å, where P had 2 P at 2.19 Å and 2 Cd at 2.63 Å (of which 1 P is now 3.12 Å away), and lies 1.0 Å off the site."], "on_the_method": {"known_error": "Twenty donors' levels were 0.13 eV from measured ones on average, but the eight deeper than 0.1 eV were 0.3 off and the worst 1.2."}}, "run_times": {"this_property": ["Our DFT code, r²SCAN single point (15 atoms, 3×3×3 k-mesh): 4 s on 4 vCPUs (AMD EPYC).", "Our DFT code, HSE06 single point with band energies (15 atoms, 4×4×4 k-mesh, bands at 1 k-point): 99 s on 16 vCPUs (Intel Xeon).", "Our DFT code, r²SCAN single point with band energies (15 atoms, 4×4×4 k-mesh, bands at 4 k-points): 8 s on 4 vCPUs (AMD EPYC).", "Our DFT code, r²SCAN DFPT Γ-point phonons, permittivity and Born charges with their ground state (15 atoms, 4×4×4 k-mesh, further k-points of its own for the field's response): 64 s on 16 vCPUs (Intel Xeon).", "pydefect, finite-size charge corrections, 15 runs: 2 to 3 s each on 4 vCPUs, summing to 32 s.", "Its runs, timed or not, include those on the perfect crystal, and the semilocal search for the defect's structures."]}}